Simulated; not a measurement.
{"material": "amorphous Si₂₉As₂₇Ge₉Se₃₅", "nominal_atomic_percent": {"As": 27.0, "Ge": 9.0, "Se": 35.0, "Si": 29.0}, "how_its_cells_were_made": "A learned potential (a NEP) cooled 6 melts of about 100 atoms (starting temperature 1200 K) at 0.7 K/ps, under 0.3 GPa, and another, PET-MAD, annealed them. VASP, in r²SCAN+rVV10 without spin, then relaxed each glass's atoms and volume at 0 K. The melts were cooled under a load, which was chosen to bring six trial glasses near their measured densities. So fast a quench leaves more disorder than a real glass has, and the composition may really crystallise or unmix.", "cell": "Number 3 of 6. One cell's values scatter about the glass's.", "atoms_in_the_cell": {"As": 26, "Ge": 9, "Se": 34, "Si": 28}, "structure": {"method": "A learned potential's quench, last relaxed in r²SCAN+rVV10 by our DFT code.", "cubic_cell_side_angstrom": 13.73, "positions_angstrom": {"As": [[3.89, 0.62, 13.0], [1.7, 9.39, 7.9], [0.13, 12.46, 3.88], [5.28, 10.06, 7.06], [1.44, 1.83, 2.52], [6.67, 1.15, 2.82], [8.07, 2.67, 4.15], [5.52, 0.45, 6.57], [2.36, 12.4, 4.87], [4.67, 9.64, 2.83], [3.31, 1.41, 7.23], [12.47, 11.31, 5.55], [5.93, 2.39, 9.81], [7.13, 12.64, 3.85], [9.07, 4.12, 10.7], [4.5, 8.02, 0.95], [9.4, 1.72, 10.44], [8.77, 12.42, 0.15], [2.26, 1.35, 11.28], [9.53, 12.5, 4.12], [3.9, 3.8, 7.32], [0.77, 8.95, 3.19], [0.32, 7.67, 6.86], [5.04, 10.62, 12.68], [12.39, 6.45, 10.21], [6.82, 2.4, 7.5]], "Ge": [[9.67, 9.96, 0.28], [13.73, 11.16, 7.66], [8.65, 8.91, 7.41], [10.43, 7.24, 6.91], [4.02, 3.6, 4.9], [2.06, 6.92, 3.72], [0.89, 13.06, 10.69], [7.16, 0.41, 10.74], [11.81, 10.09, 8.91]], "Se": [[0.72, 13.31, 8.33], [11.76, 0.54, 1.34], [12.51, 2.85, 9.14], [8.69, 2.56, 0.35], [0.4, 5.29, 4.06], [5.76, 5.8, 12.42], [3.98, 8.32, 10.3], [12.21, 3.22, 12.75], [4.36, 12.51, 9.71], [12.38, 13.37, 11.51], [8.85, 7.16, 12.02], [5.24, 2.57, 13.2], [10.08, 10.81, 7.39], [5.24, 4.96, 3.23], [11.38, 3.93, 2.82], [11.05, 7.83, 4.64], [2.38, 4.87, 0.58], [5.89, 6.1, 8.43], [8.1, 12.69, 9.09], [3.53, 7.03, 5.63], [11.87, 7.22, 0.04], [10.57, 1.12, 6.79], [2.99, 4.63, 10.63], [10.19, 4.87, 7.22], [7.98, 9.39, 2.11], [7.63, 9.15, 9.57], [1.61, 12.06, 0.6], [1.29, 10.71, 11.08], [0.45, 2.39, 5.98], [11.66, 10.63, 1.65], [8.61, 5.94, 1.95], [2.33, 8.39, 13.59], [7.03, 9.12, 5.66], [11.13, 10.06, 11.24]], "Si": [[8.72, 0.99, 8.17], [11.02, 4.66, 9.38], [9.88, 6.08, 0.05], [13.64, 1.08, 4.18], [11.04, 7.81, 11.67], [3.54, 13.02, 1.34], [3.26, 9.23, 6.06], [3.14, 0.37, 3.36], [3.96, 4.42, 12.71], [2.67, 10.2, 4.01], [5.64, 8.39, 8.73], [11.61, 1.7, 3.29], [10.4, 12.49, 1.85], [9.79, 1.05, 4.61], [1.68, 3.41, 4.31], [12.21, 7.84, 8.32], [3.96, 1.05, 9.48], [3.61, 6.1, 2.11], [5.13, 11.34, 1.21], [5.32, 12.8, 11.75], [7.35, 11.53, 1.76], [11.77, 1.78, 11.01], [10.05, 3.93, 12.87], [13.02, 8.98, 5.12], [9.18, 3.72, 2.29], [4.95, 1.42, 4.43], [4.69, 6.16, 10.38], [2.65, 10.56, 12.9]]}}, "density": {"method": "The volume that VASP's r²SCAN+rVV10 gave after the learned potential's quench.", "known_error": "It was about 4% under the measured density in 32 chalcogenide glasses and films.", "g_per_cm3": 3.9}, "thermal_conductivity": {"method": "Calculated by the harmonic theory of Allen and Feldman, in r²SCAN+rVV10 without spin, by our plane-wave PAW DFT code. That relaxed the cell's atoms again at its volume, to 0.003 eV/Å, and found its force constants by perturbation theory, at 300 eV and Γ. They were interpolated to 4×4×4 wavevectors. The long-ranged forces of the Born charges are left out in this cell, where the filled and empty levels at that k-point, which may be a defect's, lie within 0.5 eV, and the levels there are smeared by 0.05 eV. A mode's diffusivity sums its couplings to the others by the heat flux, and we gave that sum's delta function a Gaussian's standard deviation of 0.59 meV, which is four spacings of the lower half of the modes. The modes have Bose–Einstein statistics, and the structure is frozen at every temperature. Anharmonicity, the long free paths of sound waves, any electrons' heat and a film's interfaces are left out.", "known_error": "It usually reads low, and it failed its check on changes. For about 35 chalcogenide glasses and films at room temperature, it gave a median of about 0.75 of the measured value, and 0.6 to 1.15 for eight in ten. Most bulk selenides read about 0.7, as did Ge₂Sb₂Te₅, the best-measured film, while one laboratory's films and two Te-rich glasses mostly read high. It followed the changes among bulk Ge–Ga–Se glasses, but among like tellurides it did worse than assuming none. Other temperatures are unchecked, and many such glasses soften or crystallise below 600 K.", "at_300_k_w_per_m_k": 0.186, "along_x_y_and_z_at_300_k_w_per_m_k": [0.166, 0.202, 0.189], "by_temperature_w_per_m_k": {"100 K": 0.16, "150 K": 0.174, "200 K": 0.18, "250 K": 0.184, "300 K": 0.186, "400 K": 0.188, "500 K": 0.189, "600 K": 0.19}}, "run_times": ["r²SCAN+rVV10 relaxation, perturbation theory and Allen–Feldman sums in our DFT code (97 atoms): 645 s on 16 vCPUs (AMD EPYC)."]}